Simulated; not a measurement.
{"material": "amorphous B₀.₈Hf₀.₂O₁.₆ on monolayer MoTe₂", "family": "amorphous insulators on monolayer channels", "design": {"channel": "MoTe2", "host": "B", "guest": "Hf", "share": 0.2, "nitrogen": 0}, "what": "one periodic stack of amorphous B₀.₈Hf₀.₂O₁.₆ and monolayer MoTe₂, with two interfaces", "formula": "Hf13Mo12B52H8O108Te24", "method": "A stack is periodic, with one perfect trigonal prismatic sheet of 12 formula units between the two faces of a film of the insulator. The film was melted and quenched alone by the learned potential PET-MAD, with every mass set to 25 u, and four hydrogens on each face, which extra anions balance (two H₂O in an oxide). Restraints kept it within 21 Å, the anions apart, and each hydrogen on an anion near its face. That potential, with D3's dispersion, laid the sheet on the film and set the stack's height. Then r²SCAN+rVV10 relaxed its atoms for up to about eight steps at Γ, and r²SCAN at one other k-point lined up the sheet and the film's middle by the potentials at their atoms. The insulator's edges are medians over 6 cells of the glass alone, which PET-MAD quenched and r²SCAN relaxed. They are from PBE0 with 1/ε∞ of exact exchange, in one snapshot of PET-MAD's zero-point and 300 K vibrations. The sheet is cut from the 2H crystal, as r²SCAN+rVV10 relaxes that. Its edges are the free sheet's in HSE06, each moved as spin–orbit coupling moves r²SCAN's. The code is our DFT code, but for the crystal, the spin–orbit shifts and the glass's ε∞, which are VASP's.", "check_against_measurements": {"summary": "This method failed its check, against 20 barriers for holes by photoemission on MoS₂ and WS₂ of one or more layers. A change of insulator was 1.31 eV off (root mean square), where 0.5 was allowed and predicting no change gives 1.28. The values were 1.0 eV off, and the worst, one each of TiO₂ and ZnO, 2.5 eV. Three changes of channel on silica were 0.95 eV off, against 0.57. Six conduction edges by internal photoemission were from 0.4 eV too low to 1.4 eV too high. These figures are from before hydrogen was tethered to the anions in the melt. The channel's gap, which the barrier for electrons subtracts, is unchecked, as are the density, the permittivity and the bonds.", "properties": {}}, "caveats": ["The barriers rest on the dipoles of the film's faces, which the potential and the assumed amount of hydrogen set, and the standard errors leave that out. The potential feels no long-range field, and nothing keeps a film unpolarised. So a stack's barriers are for the film's middle, between faces whose own can differ by 2 eV. An insulator that is grown on a sheet may meet it quite differently, and its screening of the sheet's gap isn't included.", "A stack has a gap if r²SCAN gives it over 0.3 eV at its one k-point. The others are averaged in, and the mean is unsound if they are the majority.", "By our own rule, a cell is partly crystallised if its cations' strongest Bragg peak is over half a perfect crystal's. Glassy ones have 0.15 to 0.4 of it, and some lie between.", "The hybrid's gaps of these glasses can miss those of real films by about 2 eV either way. Silica's is 9.9 eV against a measured 8.9 (Afanas'ev and Stesmans, 2000).", "The quick quench leaves defects in some films, such as molecules of water, or silicon with under four anions."], "this_stack": {"electron_barrier_ev": 2.979, "hole_barrier_ev": 4.685, "r2scan_gap_at_one_k_point_ev": 1.534}, "mean_of_all_stacks": {"electron_barrier_ev": 2.678, "hole_barrier_ev": 4.985, "percent_with_a_gap": 100.0}, "partly_crystallised": false, "strongest_bragg_peak_of_the_cations": 0.156, "closest_pair_across_without_hydrogen": {"atoms": "Te–O", "angstrom": 3.31}, "hydrogens_on_no_anion": 0, "oxygens_with_two_or_more_hydrogens": 2, "quench_ps": 14.4, "structure_from_learned_potential": {"lattice_angstrom": [[12.271, 0.0, 0.0], [-6.135, 10.627, 0.0], [0.0, 0.0, 27.189]], "sites_fractional": [["Mo", 0.1806, 0.6722, 0.0564], ["Te", 0.8486, 0.3396, 0.9893], ["Te", 0.8466, 0.3387, 0.1219], ["Mo", 0.347, 0.006, 0.0554], ["Te", 0.0148, 0.6719, 0.9897], ["Te", 0.0133, 0.6719, 0.1219], ["Mo", 0.181, 0.1726, 0.0559], ["Te", 0.8471, 0.8385, 0.9899], ["Te", 0.8484, 0.8399, 0.1218], ["Mo", 0.3484, 0.5058, 0.057], ["Te", 0.0145, 0.1729, 0.9895], ["Te", 0.0139, 0.1722, 0.1218], ["Mo", 0.5149, 0.8402, 0.0568], ["Te", 0.1825, 0.5053, 0.9911], ["Te", 0.1802, 0.5053, 0.1223], ["Mo", 0.5138, 0.3387, 0.0558], ["Te", 0.1801, 0.006, 0.9893], ["Te", 0.1809, 0.0056, 0.1215], ["Mo", 0.6813, 0.6725, 0.0567], ["Te", 0.3473, 0.34, 0.9898], ["Te", 0.3476, 0.3379, 0.1223], ["Mo", 0.8474, 0.0062, 0.0557], ["Te", 0.5151, 0.6732, 0.9914], ["Te", 0.5148, 0.673, 0.1227], ["Mo", 0.6814, 0.1726, 0.055], ["Te", 0.3481, 0.8391, 0.9903], ["Te", 0.3468, 0.8398, 0.1221], ["Mo", 0.8475, 0.5053, 0.0558], ["Te", 0.5136, 0.1727, 0.9893], ["Te", 0.5145, 0.1711, 0.1206], ["Mo", 0.0145, 0.8389, 0.0557], ["Te", 0.6805, 0.506, 0.99], ["Te", 0.6807, 0.5044, 0.1222], ["Mo", 0.0138, 0.3388, 0.0562], ["Te", 0.68, 0.0046, 0.9894], ["Te", 0.6818, 0.0076, 0.122], ["O", 0.0701, 0.5121, 0.7324], ["O", 0.1093, 0.0474, 0.8451], ["Hf", 0.2167, 0.1844, 0.6955], ["Hf", 0.273, 0.2573, 0.5559], ["O", 0.9573, 0.0503, 0.6619], ["B", 0.3063, 0.5661, 0.5094], ["O", 0.6897, 0.783, 0.3508], ["O", 0.2259, 0.1686, 0.3903], ["O", 0.3728, 0.6689, 0.6351], ["O", 0.2508, 0.0976, 0.5262], ["O", 0.9524, 0.1032, 0.5789], ["O", 0.3825, 0.5513, 0.8942], ["O", 0.1185, 0.2272, 0.5206], ["B", 0.6274, 0.898, 0.809], ["O", 0.5975, 0.2009, 0.6019], ["B", 0.4243, 0.0662, 0.3719], ["O", 0.5345, 0.5668, 0.7555], ["B", 0.939, 0.7351, 0.6198], ["O", 0.2593, 0.3919, 0.5961], ["B", 0.6618, 0.2651, 0.6438], ["Hf", 0.2774, 0.8155, 0.3911], ["O", 0.3714, 0.5603, 0.7054], ["O", 0.7751, 0.3226, 0.3224], ["O", 0.0384, 0.838, 0.4927], ["O", 0.544, 0.8594, 0.5431], ["B", 0.6078, 0.0757, 0.8476], ["B", 0.4253, 0.566, 0.7504], ["O", 0.2092, 0.6851, 0.89], ["O", 0.1532, 0.3162, 0.673], ["B", 0.3162, 0.0385, 0.5278], ["O", 0.1475, 0.1409, 0.6177], ["Hf", 0.0642, 0.3407, 0.7342], ["O", 0.8054, 0.8595, 0.6243], ["O", 0.8512, 0.933, 0.5054], ["B", 0.8531, 0.4171, 0.4974], ["B", 0.4554, 0.3503, 0.6333], ["B", 0.9107, 0.7811, 0.7946], ["O", 0.4148, 0.6353, 0.5327], ["O", 0.4665, 0.6118, 0.3883], ["B", 0.7564, 0.5595, 0.5014], ["B", 0.8175, 0.4029, 0.2814], ["B", 0.3242, 0.0512, 0.7441], ["B", 0.1144, 0.8999, 0.67], ["O", 0.7827, 0.1882, 0.3772], ["O", 0.5767, 0.3212, 0.5369], ["O", 0.8557, 0.6582, 0.7841], ["O", 0.4184, 0.3611, 0.8183], ["O", 0.0557, 0.6051, 0.8327], ["Hf", 0.6601, 0.6456, 0.6238], ["B", 0.9583, 0.7594, 0.5301], ["B", 0.1963, 0.4005, 0.6339], ["O", 0.938, 0.4975, 0.2782], ["O", 0.3078, 0.4929, 0.4706], ["Hf", 0.9263, 0.5464, 0.7712], ["O", 0.193, 0.9138, 0.8686], ["B", 0.6212, 0.2573, 0.2458], ["B", 0.0227, 0.0975, 0.6186], ["O", 0.7179, 0.0848, 0.5331], ["O", 0.717, 0.1843, 0.8395], ["O", 0.5948, 0.9602, 0.8422], ["B", 0.5197, 0.3532, 0.8053], ["O", 0.2936, 0.0135, 0.3805], ["O", 0.2563, 0.534, 0.3594], ["O", 0.6657, 0.9596, 0.3321], ["B", 0.7754, 0.2246, 0.7126], ["O", 0.9951, 0.7985, 0.662], ["O", 0.4239, 0.9525, 0.6359], ["B", 0.1372, 0.1912, 0.4146], ["O", 0.5517, 0.2722, 0.8285], ["O", 0.7044, 0.2093, 0.7535], ["O", 0.6232, 0.7313, 0.5642], ["O", 0.2064, 0.3263, 0.4152], ["O", 0.4205, 0.2451, 0.6007], ["O", 0.1721, 0.7079, 0.3384], ["B", 0.7506, 0.2622, 0.7994], ["Hf", 0.5542, 0.0095, 0.5857], ["O", 0.3621, 0.5809, 0.7894], ["B", 0.7182, 0.905, 0.3581], ["O", 0.6718, 0.5451, 0.6979], ["O", 0.7294, 0.2218, 0.6667], ["O", 0.04, 0.3412, 0.8055], ["O", 0.8033, 0.8869, 0.7112], ["O", 0.8548, 0.8525, 0.7918], ["O", 0.2145, 0.8988, 0.6483], ["B", 0.5392, 0.4007, 0.5181], ["O", 0.798, 0.4839, 0.4827], ["B", 0.11, 0.3715, 0.8464], ["O", 0.377, 0.0581, 0.6984], ["O", 0.4641, 0.9248, 0.2858], ["B", 0.7978, 0.8959, 0.7608], ["O", 0.7354, 0.9512, 0.7823], ["O", 0.3528, 0.1453, 0.8662], ["O", 0.1818, 0.3194, 0.8585], ["B", 0.1996, 0.0418, 0.3917], ["B", 0.8081, 0.2002, 0.5189], ["B", 0.2488, 0.6146, 0.6502], ["Hf", 0.6273, 0.1043, 0.3306], ["O", 0.3414, 0.7588, 0.8083], ["O", 0.8923, 0.2381, 0.7159], ["O", 0.5114, 0.2497, 0.2304], ["O", 0.8369, 0.6791, 0.5181], ["O", 0.5267, 0.4692, 0.6152], ["O", 0.6806, 0.9923, 0.6197], ["O", 0.4374, 0.0917, 0.5474], ["O", 0.9809, 0.4853, 0.5069], ["O", 0.1623, 0.4417, 0.287], ["O", 0.2181, 0.6839, 0.6808], ["O", 0.3065, 0.1506, 0.7579], ["B", 0.5079, 0.2222, 0.5698], ["B", 0.1082, 0.9382, 0.8451], ["B", 0.718, 0.7118, 0.3823], ["O", 0.8191, 0.6389, 0.62], ["O", 0.9327, 0.233, 0.5188], ["O", 0.6015, 0.4197, 0.7679], ["O", 0.3546, 0.7147, 0.4089], ["O", 0.0321, 0.835, 0.8146], ["B", 0.3389, 0.968, 0.6614], ["O", 0.836, 0.4905, 0.7069], ["B", 0.5133, 0.531, 0.3882], ["O", 0.8287, 0.3864, 0.8046], ["Hf", 0.7492, 0.9332, 0.5648], ["O", 0.5672, 0.6993, 0.6671], ["O", 0.4335, 0.4026, 0.3938], ["B", 0.1372, 0.6376, 0.7189], ["O", 0.0066, 0.778, 0.576], ["O", 0.1145, 0.4656, 0.877], ["B", 0.1979, 0.4105, 0.4498], ["O", 0.6241, 0.153, 0.2598], ["O", 0.195, 0.5601, 0.5213], ["O", 0.2987, 0.9565, 0.7757], ["B", 0.0029, 0.1865, 0.5374], ["Hf", 0.207, 0.8008, 0.814], ["Hf", 0.2399, 0.2169, 0.8192], ["O", 0.1092, 0.7124, 0.7479], ["O", 0.6387, 0.5817, 0.3832], ["O", 0.7296, 0.3762, 0.2458], ["O", 0.502, 0.077, 0.8647], ["O", 0.0896, 0.9513, 0.4059], ["B", 0.3138, 0.3463, 0.3783], ["O", 0.0256, 0.1184, 0.4309], ["O", 0.1623, 0.4935, 0.6394], ["O", 0.1603, 0.7761, 0.4451], ["O", 0.653, 0.3673, 0.6577], ["B", 0.1187, 0.5753, 0.8661], ["B", 0.853, 0.9314, 0.6663], ["B", 0.414, 0.707, 0.8022], ["O", 0.5434, 0.7724, 0.8028], ["B", 0.2366, 0.4419, 0.3231], ["O", 0.3887, 0.3184, 0.6757], ["O", 0.509, 0.1723, 0.3513], ["B", 0.5993, 0.511, 0.7402], ["O", 0.1286, 0.9953, 0.6989], ["B", 0.3621, 0.6212, 0.387], ["Hf", 0.0797, 0.5287, 0.3214], ["B", 0.1566, 0.847, 0.4823], ["O", 0.2671, 0.92, 0.5067], ["B", 0.7277, 0.4683, 0.6875], ["O", 0.2798, 0.3605, 0.3312], ["B", 0.5198, 0.7384, 0.5471], ["B", 0.0859, 0.4828, 0.4957], ["O", 0.8173, 0.7645, 0.4125], ["Hf", 0.9303, 0.9258, 0.4445], ["O", 0.4578, 0.9757, 0.3811], ["B", 0.4427, 0.6453, 0.6683], ["O", 0.8067, 0.9729, 0.3957], ["O", 0.7811, 0.2905, 0.5032], ["O", 0.0899, 0.4099, 0.457], ["O", 0.4167, 0.3683, 0.5147], ["O", 0.1586, 0.2409, 0.7568], ["B", 0.8478, 0.3066, 0.3596], ["O", 0.9659, 0.4021, 0.3687], ["B", 0.4714, 0.1672, 0.8536], ["O", 0.6314, 0.5203, 0.5038], ["H", 0.4821, 0.963, 0.2535], ["H", 0.51, 0.8794, 0.2882], ["H", 0.524, 0.3316, 0.2224], ["H", 0.8223, 0.0593, 0.3973], ["H", 0.447, 0.5639, 0.8709], ["H", 0.2959, 0.0525, 0.874], ["H", 0.2813, 0.6774, 0.8993], ["H", 0.3121, 0.4704, 0.8841]]}, "structure_after_r2scan": {"lattice_angstrom": [[12.271, 0.0, 0.0], [-6.135, 10.627, 0.0], [0.0, 0.0, 27.189]], "sites_fractional": [["Mo", 0.238, 0.6998, 0.0603], ["Te", 0.9056, 0.3669, 0.9929], ["Te", 0.9032, 0.3643, 0.1263], ["Mo", 0.4036, 0.0311, 0.0591], ["Te", 0.0702, 0.6987, 0.9943], ["Te", 0.0702, 0.6988, 0.1261], ["Mo", 0.2384, 0.1998, 0.0598], ["Te", 0.9045, 0.8654, 0.9933], ["Te", 0.9045, 0.8663, 0.1263], ["Mo", 0.4044, 0.5317, 0.0602], ["Te", 0.0709, 0.1996, 0.9937], ["Te", 0.0706, 0.1985, 0.1258], ["Mo", 0.5704, 0.866, 0.0597], ["Te", 0.2374, 0.5323, 0.9949], ["Te", 0.2372, 0.5322, 0.1263], ["Mo", 0.5702, 0.366, 0.0593], ["Te", 0.2367, 0.0325, 0.9936], ["Te", 0.2385, 0.0327, 0.1258], ["Mo", 0.7388, 0.6998, 0.0601], ["Te", 0.4037, 0.3661, 0.9931], ["Te", 0.4047, 0.3653, 0.1262], ["Mo", 0.904, 0.0314, 0.0595], ["Te", 0.5713, 0.6985, 0.9941], ["Te", 0.5713, 0.6997, 0.1259], ["Mo", 0.7396, 0.1996, 0.0587], ["Te", 0.4037, 0.8644, 0.9931], ["Te", 0.4047, 0.8667, 0.1261], ["Mo", 0.9034, 0.5308, 0.0601], ["Te", 0.5709, 0.1993, 0.993], ["Te", 0.5723, 0.1982, 0.1239], ["Mo", 0.0704, 0.8662, 0.06], ["Te", 0.7381, 0.5328, 0.9937], ["Te", 0.7367, 0.5316, 0.126], ["Mo", 0.0697, 0.3655, 0.0602], ["Te", 0.7375, 0.0313, 0.9929], ["Te", 0.7379, 0.0329, 0.1254], ["O", 0.0635, 0.5096, 0.7317], ["O", 0.0981, 0.0444, 0.8391], ["Hf", 0.2068, 0.1807, 0.694], ["Hf", 0.2637, 0.2556, 0.5531], ["O", 0.9512, 0.0473, 0.6605], ["B", 0.2856, 0.5628, 0.5159], ["O", 0.6543, 0.7643, 0.3575], ["O", 0.212, 0.1902, 0.3951], ["O", 0.3647, 0.6681, 0.6335], ["O", 0.2444, 0.0961, 0.5235], ["O", 0.9422, 0.0993, 0.5779], ["O", 0.3928, 0.5933, 0.8897], ["O", 0.1059, 0.2153, 0.5179], ["B", 0.6094, 0.889, 0.8006], ["O", 0.5879, 0.1968, 0.601], ["B", 0.4192, 0.0794, 0.378], ["O", 0.5261, 0.5593, 0.7516], ["B", 0.932, 0.7325, 0.6157], ["O", 0.2469, 0.3885, 0.5935], ["B", 0.6572, 0.2638, 0.6417], ["Hf", 0.268, 0.8037, 0.384], ["O", 0.3638, 0.5464, 0.6992], ["O", 0.7713, 0.2933, 0.3207], ["O", 0.0322, 0.8354, 0.4882], ["O", 0.5345, 0.8553, 0.5423], ["B", 0.5892, 0.0622, 0.8428], ["B", 0.4152, 0.554, 0.7451], ["O", 0.2115, 0.6958, 0.8853], ["O", 0.142, 0.3119, 0.6709], ["B", 0.3089, 0.0359, 0.5255], ["O", 0.1398, 0.1381, 0.6149], ["Hf", 0.0583, 0.3392, 0.7345], ["O", 0.799, 0.8563, 0.6229], ["O", 0.8431, 0.9292, 0.5045], ["B", 0.8433, 0.4194, 0.5055], ["B", 0.4449, 0.3466, 0.631], ["B", 0.8974, 0.7698, 0.7945], ["O", 0.4038, 0.6311, 0.5325], ["O", 0.4383, 0.5795, 0.4003], ["B", 0.7493, 0.5595, 0.5002], ["B", 0.8026, 0.3709, 0.2787], ["B", 0.3149, 0.0478, 0.742], ["B", 0.1058, 0.8959, 0.6671], ["O", 0.7776, 0.1789, 0.3841], ["O", 0.5698, 0.3191, 0.5361], ["O", 0.8439, 0.6459, 0.7858], ["O", 0.4138, 0.358, 0.8142], ["O", 0.0472, 0.6007, 0.8326], ["Hf", 0.6526, 0.6407, 0.6228], ["B", 0.9527, 0.7592, 0.5262], ["B", 0.1853, 0.3971, 0.6322], ["O", 0.9217, 0.4677, 0.2741], ["O", 0.267, 0.4748, 0.4804], ["Hf", 0.9175, 0.5371, 0.7721], ["O", 0.1822, 0.9133, 0.8663], ["B", 0.5908, 0.2289, 0.2509], ["B", 0.015, 0.0949, 0.617], ["O", 0.7095, 0.0816, 0.5324], ["O", 0.7004, 0.1697, 0.8362], ["O", 0.5712, 0.9454, 0.8343], ["B", 0.512, 0.3456, 0.8009], ["O", 0.294, 0.0468, 0.3827], ["O", 0.257, 0.5301, 0.3513], ["O", 0.6388, 0.9449, 0.3368], ["B", 0.7684, 0.221, 0.7107], ["O", 0.9862, 0.7959, 0.6581], ["O", 0.4153, 0.9467, 0.6344], ["B", 0.1063, 0.2074, 0.4174], ["O", 0.5402, 0.2609, 0.8231], ["O", 0.6934, 0.2018, 0.7504], ["O", 0.6135, 0.727, 0.5635], ["O", 0.1507, 0.3323, 0.4192], ["O", 0.4108, 0.2416, 0.5985], ["O", 0.1506, 0.6882, 0.3359], ["B", 0.7371, 0.2508, 0.7972], ["Hf", 0.5454, 0.0051, 0.5848], ["O", 0.3478, 0.5689, 0.7825], ["B", 0.6889, 0.8882, 0.363], ["O", 0.6695, 0.5448, 0.6953], ["O", 0.7254, 0.2202, 0.664], ["O", 0.0412, 0.3472, 0.8055], ["O", 0.8011, 0.8811, 0.71], ["O", 0.837, 0.837, 0.7912], ["O", 0.2057, 0.8929, 0.6459], ["B", 0.5321, 0.3979, 0.5168], ["O", 0.7902, 0.4812, 0.4836], ["B", 0.1142, 0.3778, 0.8461], ["O", 0.3674, 0.0529, 0.6962], ["O", 0.4156, 0.8709, 0.2918], ["B", 0.788, 0.8868, 0.7595], ["O", 0.7253, 0.9434, 0.7794], ["O", 0.3424, 0.142, 0.8632], ["O", 0.1834, 0.3227, 0.8575], ["B", 0.1952, 0.0625, 0.3953], ["B", 0.8007, 0.1981, 0.5196], ["B", 0.2409, 0.6129, 0.6493], ["Hf", 0.6165, 0.0986, 0.339], ["O", 0.3196, 0.7436, 0.7991], ["O", 0.8862, 0.2368, 0.7157], ["O", 0.4838, 0.2299, 0.2383], ["O", 0.8307, 0.6813, 0.5138], ["O", 0.5174, 0.4658, 0.6133], ["O", 0.6713, 0.9871, 0.6188], ["O", 0.4295, 0.0886, 0.5455], ["O", 0.9628, 0.4918, 0.5259], ["O", 0.1454, 0.4129, 0.2859], ["O", 0.2117, 0.6818, 0.6809], ["O", 0.2979, 0.1479, 0.7549], ["B", 0.4995, 0.2188, 0.5685], ["B", 0.0976, 0.9357, 0.8418], ["B", 0.6963, 0.6987, 0.3861], ["O", 0.8122, 0.6356, 0.6152], ["O", 0.9237, 0.2267, 0.5163], ["O", 0.5947, 0.4125, 0.7634], ["O", 0.3422, 0.7034, 0.4045], ["O", 0.0207, 0.8286, 0.8126], ["B", 0.3296, 0.9626, 0.6597], ["O", 0.8323, 0.4885, 0.706], ["B", 0.4944, 0.509, 0.3933], ["O", 0.8175, 0.3746, 0.8031], ["Hf", 0.7402, 0.929, 0.5643], ["O", 0.5599, 0.6973, 0.6645], ["O", 0.4209, 0.3779, 0.3934], ["B", 0.1281, 0.6353, 0.7184], ["O", 0.0005, 0.777, 0.572], ["O", 0.1245, 0.4751, 0.8761], ["B", 0.1557, 0.4122, 0.4561], ["O", 0.5823, 0.1221, 0.2698], ["O", 0.1848, 0.5754, 0.5306], ["O", 0.2887, 0.9535, 0.7737], ["B", 0.9918, 0.1786, 0.5356], ["Hf", 0.1956, 0.7977, 0.8122], ["Hf", 0.2341, 0.2166, 0.8182], ["O", 0.0957, 0.7083, 0.7463], ["O", 0.6205, 0.5678, 0.3879], ["O", 0.7075, 0.3398, 0.2464], ["O", 0.4848, 0.0655, 0.8605], ["O", 0.0862, 0.9676, 0.4071], ["B", 0.3076, 0.3119, 0.3731], ["O", 0.9981, 0.1123, 0.4279], ["O", 0.1543, 0.4921, 0.6381], ["O", 0.1586, 0.783, 0.4385], ["O", 0.6521, 0.3684, 0.6546], ["B", 0.1206, 0.5804, 0.8647], ["B", 0.848, 0.9273, 0.6652], ["B", 0.3955, 0.6966, 0.7924], ["O", 0.5248, 0.767, 0.7886], ["B", 0.2266, 0.4247, 0.3212], ["O", 0.3784, 0.3147, 0.6732], ["O", 0.5201, 0.1859, 0.3647], ["B", 0.5937, 0.5062, 0.737], ["O", 0.1204, 0.9913, 0.696], ["B", 0.3479, 0.604, 0.3863], ["Hf", 0.0679, 0.5101, 0.3161], ["B", 0.152, 0.8489, 0.4775], ["O", 0.2597, 0.9176, 0.504], ["B", 0.726, 0.4677, 0.6854], ["O", 0.2679, 0.3422, 0.3313], ["B", 0.5092, 0.7336, 0.5468], ["B", 0.0703, 0.5031, 0.5077], ["O", 0.8053, 0.7572, 0.4108], ["Hf", 0.9169, 0.9224, 0.4425], ["O", 0.4375, 0.9759, 0.3814], ["B", 0.4347, 0.6397, 0.6647], ["O", 0.7815, 0.9581, 0.3987], ["O", 0.7755, 0.2918, 0.5078], ["O", 0.0631, 0.4395, 0.4644], ["O", 0.4096, 0.364, 0.5118], ["O", 0.1522, 0.2398, 0.7551], ["B", 0.8458, 0.2906, 0.361], ["O", 0.9636, 0.3886, 0.3666], ["B", 0.4583, 0.1585, 0.8496], ["O", 0.624, 0.5189, 0.5034], ["H", 0.4171, 0.9089, 0.2604], ["H", 0.4863, 0.8555, 0.2914], ["H", 0.5002, 0.3107, 0.2263], ["H", 0.7998, 0.0461, 0.3999], ["H", 0.4649, 0.6003, 0.8728], ["H", 0.2831, 0.0489, 0.872], ["H", 0.2877, 0.6944, 0.8942], ["H", 0.328, 0.5072, 0.8832]]}, "definitions": "The barrier for holes is the channel's valence edge less the insulator's, and that for electrons is the insulator's conduction edge less the channel's. By our own rule, the glass's valence edge passes over one filled level for every 20 anions, which in oxides usually puts it 0.2 to 0.7 eV under the highest, and with nitrogen can put it further. Its conduction edge passes over up to as many empty levels that are spread over fewer than ten atoms.", "run_times": ["r²SCAN and HSE06 on the channel in our DFT code, 2 runs (3 to 12 atoms): 17 to 235 s each on 16 vCPUs (AMD EPYC, Intel Xeon).", "melt, quench and vibrations of the glass with PET-MAD, 6 runs (117 atoms): 2,475 to 3,810 s each on 4 vCPUs (AMD EPYC).", "r²SCAN relaxation of the glass in our DFT code, 6 runs (117 atoms): 193 to 796 s each on 16 vCPUs (AMD EPYC).", "levels of the glass in our DFT code, once with HSE06 and twice with dielectric-dependent PBE0, 6 runs (117 atoms): 282 to 565 s each on 16 vCPUs (AMD EPYC, Intel Xeon).", "melt and quench of the film with PET-MAD, 16 runs (181 atoms): 1,785 to 5,230 s each on 4 vCPUs (AMD EPYC, Intel Xeon).", "relaxation of the sheet on the film with PET-MAD and D3, 16 runs (217 atoms): 656 to 1,534 s each on 4 vCPUs (AMD EPYC).", "r²SCAN+rVV10 relaxation of the stack in our DFT code, 16 runs (217 atoms): 129 to 228 s each on 16 vCPUs (AMD EPYC, Intel Xeon)."]}